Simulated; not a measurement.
{"formula": "CoF2", "space_group": "P4_2/mnm", "property": "relaxed structure and ground state", "method": {"name": "rVV10", "program": "VASP 6.6.1", "in_general": "The crystal is relaxed with density functional theory in VASP, a plane-wave PAW code, using rVV10, a nonlocal van der Waals functional, with spin. DFT starts from a learned potential's guess (PET-MAD or PET-OMat) where that lies near the starting structure, and from the starting structure too where the guess goes far. A few collinear magnetic orders are tried wherever a moment survives, and the relaxation keeps the starting symmetry unless such an order lowers it. All this is at 0 K, for perfectly ordered crystals, without zero-point energy, spin–orbit coupling or a Hubbard U. VASP gives the energies, forces and stresses, and our own optimiser moves the atoms and the cell, with the stress corrected for the finite cutoff.", "caveats": ["This functional's exchange is a GGA's, which makes a magnetic insulator's gap far too narrow, or closes it. In our test rev-vdW-DF2 gave NiCl₂ 1.0 eV, where HSE06 gave 4.2."]}, "notes": ["This functional's exchange is a GGA's, which makes a magnetic insulator's gap far too narrow, or closes it. In our test rev-vdW-DF2 gave NiCl₂ 1.0 eV, where HSE06 gave 4.2."], "structure": {"cell": {"a": 4.705, "c": 3.232}, "sites": [["Co", "2a", 0, 0, 0], ["F", "4f", 0.3031, 0.3031, 0]], "relaxed_in": "rVV10", "starting_structure": "a measured one from the Crystallography Open Database", "before_relaxation": {"space_group": "P4_2/mnm", "cell": {"a": 4.696, "c": 3.179}, "sites": [["Co", "2a", 0, 0, 0], ["F", "4f", 0.3034, 0.3034, 0]]}}, "values": {"volume_Å3_per_atom": 11.92, "density_g_per_cm3": 4.5, "formation_energy_eV_per_atom": -1.905, "band_gap_eV": 0.66, "least_direct_gap_eV": 0.77, "magnetic_order": "antiferromagnetic", "net_spin_moment_μB_per_formula_unit": 0.0, "largest_atomic_spin_moment_μB": 2.51}, "measured": ["Measured at 293 K: a = 4.696 Å and c = 3.179 Å (O'Toole and Streltsov, Acta Crystallographica B, 2001; COD 2103614). The relaxed volume is 2.1% larger. In the measured cell, the relaxed fractional coordinates put every atom within 0.01 Å of its measured place."], "notes_on_the_results": {"notes": ["Relaxed CoF₂: space group P4_2/mnm, 6 atoms in the primitive cell, 11.92 Å³ per atom, 4.50 g/cm³", "Neighbours: Co has 6 F (2 at 2.02 and 4 at 2.08 Å) [CoF₆ octahedron, angles 78 to 102°]. F has 3 Co (1 at 2.02 and 2 at 2.08 Å). The shortest Co–Co distance is 3.23 Å.", "Formation energy: −1.905 eV per atom, from ferromagnetic hcp Co (space group P6_3/mmc) and F₂ molecules.", "Magnetism: antiferromagnetic, with no net moment. Spins are parallel out to 3.23 Å, and opposed in all of the Co–Co pairs at 3.70 Å and in none at 4.71 Å. The spins form alternating (100) layers, 2.4 Å apart. The moments within atomic spheres, whose radii are about 0.4 of each atom's shortest bond and so grow with it, are Co ±2.51 μB.", "This is the lowest state found from 11 collinear starts. On the structure relaxed from parallel spins, rougher runs with fewer k-points give the states these energies in meV per Co, by the share of Co–Co pairs that are opposed: this order (none at 3.26 Å, all at 3.69 Å and none at 4.69 Å), −27; half at 3.26 Å, 3/4 at 3.69 Å and 1/4 at 4.69 Å, −25; all at 3.26 Å, half at 3.69 Å and half at 4.69 Å, −22; all at 3.26 Å, half at 3.69 Å and all at 4.69 Å, −21; parallel, 0. With each relaxed and with the full k-points, this state lies 28 meV per Co below parallel spins. The list leaves out further states, from −21 up.", "Band gap (rVV10): 0.66 eV, indirect, from M to A. The least direct gap is 0.77 eV, at R."]}, "run_times": {"this_calculation": ["VASP, rVV10 single point, 14 runs: from 14 s (6 atoms, 72 k-points, spin-polarised, light settings) to 3.1 min (12 atoms, 192 k-points, spin-polarised) on 16 vCPUs, summing to 16 min.", "VASP, rVV10 single point, 3 runs (24 atoms, 32 k-points, spin-polarised, light settings): 3.6 to 4.6 min each on 32 vCPUs (AMD EPYC), summing to 12 min.", "The learned potential PET-OMat, finite-difference Hessian to precondition DFT's relaxation, 3 runs: from 13 s (12 atoms) to 15 s (6 atoms) on 4 vCPUs (AMD EPYC), summing to 42 s.", "VASP, rVV10 relaxation, 3 runs (spin-polarised): from 2.3 min (6 atoms, 384 k-points, 3 steps) to 5.8 min (12 atoms, 4×4×4 k-mesh, 4 steps) on 16 vCPUs, summing to 10 min.", "VASP, rVV10 single point with band energies (6 atoms, 384 k-points, bands at 327 k-points, spin-polarised): 2.1 min on 16 vCPUs (AMD EPYC).", "Together these used 14 vCPU-hours."]}}